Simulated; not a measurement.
{"formula": "Y3AlO6", "space_group": "Cmc2_1", "property": "point defect", "of": {"defect": "O vacancy", "site": ["O", "8b", 0.1605, 0.0157, 0.2738]}, "method": {"name": "HSE06 supercell at one k-point, with the atoms held where r²SCAN left them after a search in PBEsol, and corrected for its size", "program": "VASP 6.6.1, with our DFT code for the band gap and the permittivities, and pydefect 0.10.1 for the correction", "known_error": "Seven anion vacancies' levels were 0.5 eV from measured ones on average."}, "notes": ["Each charge's spin was chosen at a k-point that splits degenerate levels, and in PBEsol unless another came close there, so a higher one may be the true one.", "The remaining notes are on the crystal's structure and ground state.", "The gap in r²SCAN is typically 20 to 30% too narrow, by our tests."], "caution": "Some of these results are doubtful; see the notes after them.", "values": {"host_band_gap_eV": 6.08, "stable_charges": [2, 1, 0, -1, -2], "transition_levels": [{"charges": "+2/+1", "above_valence_band_eV": 3.43, "below_conduction_band_eV": 2.65}, {"charges": "+1/0", "above_valence_band_eV": 4.34, "below_conduction_band_eV": 1.73}, {"charges": "0/-1", "above_valence_band_eV": 5.62, "below_conduction_band_eV": 0.46}, {"charges": "-1/-2", "above_valence_band_eV": 5.93, "below_conduction_band_eV": 0.15}]}, "structure": {"cell": {"a": 8.818, "b": 11.051, "c": 5.355}, "sites": [["Y", "4a", 0, 0.1032, 0], ["Y", "8b", 0.1927, 0.3941, 0.0447], ["Al", "4a", 0, 0.3056, 0.5813], ["O", "4a", 0, 0.2864, 0.2539], ["O", "4a", 0, 0.4548, 0.7065], ["O", "8b", 0.153, 0.238, 0.7453], ["O", "8b", 0.1605, 0.0157, 0.2738]], "relaxed_in": "r²SCAN", "starting_structure": "a calculated one from the Materials Project"}, "ground_state": {"method": "r²SCAN", "program": "our DFT code", "energy_above_hull_meV_per_atom": 15, "magnetic_order": "none"}, "notes_on_the_results": {"notes": ["Charges from +2 to −4 were calculated, in a supercell of 80 atoms whose images lie 10.3 Å apart. There, at one mean-value k-point, away from Γ, VASP relaxed 19 defect structures with PBEsol, and then, with r²SCAN, the best at each charge that the defect held. A relaxation stops, often at its first step in the second functional, once it is predicted to gain under 4 meV more in the first or 8 meV in the second, and that gain is counted. One that runs out of steps may have up to 50 meV left. The size correction (after Kumagai and Oba) uses a static permittivity of 12.8 to 13.7 by axis. Of three sites it is on the one that is lowest at a charge of +2, by 0.73 and 1.00 eV in PBEsol. Its other charges were started only there, and on another site its levels may differ. Of the four sites that O has, only three were calculated.", "VASP then ran HSE06 on seven of the defect's structures and on the perfect cell, with the atoms held. Those are the states that were stable in r²SCAN or might become so, and the hybrid hasn't tested any other charge. The valence-band top is the perfect cell's highest level, moved by r²SCAN's step from its k-point to the true top, and the gap of 6.1 eV is HSE06's by our DFT code.", "As the Fermi level rises through the gap, the defect's charge goes from +2 to +1, then 0, then −1, then −2. (+2/+1) lies 3.43 eV above the valence-band top and 2.65 eV below the conduction-band bottom. (+1/0) lies 4.34 eV above the valence-band top and 1.73 eV below the conduction-band bottom. (0/−1) lies 5.62 eV above the valence-band top and 0.46 eV below the conduction-band bottom. (−1/−2) lies 5.93 eV above the valence-band top and 0.15 eV below the conduction-band bottom.", "Counting from the valence-band top, the study from r²SCAN's energies, in the same gap, has (+2/+1) at 3.36 eV; (+1/0) at 4.36 eV; (0/−1) at 5.53 eV; (−1/−2) at 5.85 eV.", "At a charge of +2, its 4 nearest Y (at first 2.18 to 2.28 Å away) move about 0.2 Å outwards. At a charge of +1, with one unpaired electron and 80% of the atoms' spin on four Y, its 4 nearest Y (at first 2.18 to 2.28 Å away) move about 0.1 Å outwards. At a charge of 0, its 4 nearest Y (at first 2.18 to 2.28 Å away) move by under 0.05 Å on average. At a charge of −1, with one unpaired electron and 68% of the atoms' spin on two Y, its 4 nearest Y (at first 2.18 to 2.28 Å away) move by under 0.05 Å on average. At a charge of −2, with two unpaired electrons and 63% of the atoms' spin on three Y, its 4 nearest Y (at first 2.18 to 2.28 Å away) move about 0.05 Å inwards.", "That near the conduction-band bottom, and at so high a charge, (−1/−2) may not lie in the gap at all, given the error of the correction for the cell's size.", "In r²SCAN another spin lay about as low at a charge of −2. The hybrid wasn't run with that spin, so such a charge may be more stable than it seems here.", "In the study in r²SCAN, the last electron at a charge of −1 and −2 is bound hardly more deeply, if at all, than one that traps itself in the perfect crystal, which gains 0.61 eV with its self-interaction avoided. So it may belong or pass to the host, and those charges may not be stable. HSE06 often makes so wide a gap too narrow, by a few tenths of an eV or, in the widest, by over 2 eV, so levels may lie further from one edge or both than is given, and one just inside the true gap may be missed.", "The remaining notes are on the crystal's structure and ground state.", "Learned potentials relaxed some other structures of this formula and put them higher, and DFT didn't calculate them, so one may still be lower."]}, "run_times": {"this_property": ["Our DFT code, r²SCAN single point (20 atoms, 48 k-points): 19 s on 4 vCPUs (Intel Xeon Platinum 8488C).", "Our DFT code, HSE06 single point with band energies (20 atoms, 36 k-points, bands at 5 k-points): 1.9 min on 16 vCPUs (AMD EPYC).", "Our DFT code, r²SCAN single point with band energies (20 atoms, 90 k-points, bands at 4 k-points): 14 s on 4 vCPUs (AMD EPYC 9R45).", "Our DFT code, r²SCAN DFPT Γ-point phonons, permittivity and Born charges with their ground state (20 atoms, 48 k-points, further k-points of its own for the field's response): 39 s on 16 vCPUs (AMD EPYC).", "pydefect, finite-size charge corrections, 30 runs: 2 to 3 s each on 4 vCPUs, summing to 64 s.", "Its runs, timed or not, include those on the perfect crystal, and the semilocal search for the defect's structures."]}}